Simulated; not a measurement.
{"series": "Rh(acac)2* → Rh(CH3C(O)CHC(CH2)O)(acac)* + H* (acac is acetylacetonate, C5H7O2), on the clean faces of conductors", "what_changes": "the face", "about": "These values are gathered from the members' own records, and the series may have further members that aren't given here. A pair of members is compared in the methods that have both. The methods disagree on it if two put it in opposite orders, each by more than any stated margin, and it's otherwise too close to tell if one is within that margin. Signs are counted likewise. A percentage is null where the mean size is within the margin. Agreement between methods doesn't show that they're right.", "quantities": [{"quantity": "the reaction's energy, in eV", "methods_and_checks": ["Plane-wave PAW DFT. rev-vdW-DF2 made the structures and vibrations, from starts that learned potentials proposed, and r²SCAN+rVV10, optB88-vdW and RPBE are single points on those structures. optB88-vdW is close kin to rev-vdW-DF2, so their agreement shows little, and RPBE has no dispersion, so it binds large fragments too weakly. A star marks what is adsorbed. Each fragment is alone in its cell on a clean face, where a film that grows is crowded and rough. Energies are electronic, with no zero-point energy unless they say so. Against 9 binding energies of H, O and small molecules on Ru, Rh and Ir, derived from measurements, the mean absolute error was 0.33 eV (29% of the mean size) in rev-vdW-DF2, 0.49 (43%) in r²SCAN+rVV10, 0.33 (29%) in optB88-vdW and 0.29 (25%) in RPBE. In rev-vdW-DF2, all of them were too strong. RPBE's error is mostly that of NH₃ and two alkanes, which it binds too weakly or not at all. In rev-vdW-DF2, 7 differences between them of over 0.2 eV (0.61 on average) were 25% off, and 100% had the right sign. So rev-vdW-DF2 missed our pass mark (0.2 eV and 25%, with differences under 50% off and 85% right in sign). Trends between faces are barely tested. No measured case had a halogen, a precursor or a large ligand, or was on Mo or a compound. In all 26 whole reactions that were checked against tabulated enthalpies (of metal halides, carbonyls and RuO₄), all four methods put the way from the gaseous precursor to the film too far uphill, by a mean 1.6 to 1.9 eV a molecule (47% to 57% of the mean size). Their spread doesn't show this error, and how it's shared among the steps is unknown."], "members": [{"member": "MnP-type RhSi(011)", "rev-vdW-DF2": 0.11, "r²SCAN+rVV10": 0.0, "optB88-vdW": 0.18, "RPBE": 0.72}, {"member": "Rh(100)", "rev-vdW-DF2": -0.38, "r²SCAN+rVV10": -0.43, "optB88-vdW": -0.35, "RPBE": -0.42}, {"member": "Rh(111)", "rev-vdW-DF2": -0.42, "r²SCAN+rVV10": -0.53, "optB88-vdW": -0.36, "RPBE": -0.28}, {"member": "Rh(211)", "rev-vdW-DF2": -0.29, "r²SCAN+rVV10": -0.45, "optB88-vdW": -0.24, "RPBE": 0.0}], "agreement": {"margin": 0.05, "all methods but RPBE": {"on_each_member's_sign": {"agree": 3, "disagree": 0, "too_close_to_tell": 1}, "on_each_pair's_order": {"agree": 4, "disagree": 0, "too_close_to_tell": 2}}, "all methods": {"on_each_member's_sign": {"agree": 2, "disagree": 0, "too_close_to_tell": 2}, "on_each_pair's_order": {"agree": 4, "disagree": 1, "too_close_to_tell": 1}}, "r²SCAN+rVV10 against rev-vdW-DF2": {"on_each_member's_sign": {"agree": 3, "disagree": 0, "too_close_to_tell": 1}, "on_each_pair's_order": {"agree": 4, "disagree": 0, "too_close_to_tell": 2}, "mean_difference": -0.108, "mean_absolute_difference_as_percent_of_the_mean_size": 35.8, "mean_absolute_difference_in_changes_between_members_as_percent_of_their_mean_size": 19.6}, "optB88-vdW against rev-vdW-DF2": {"on_each_member's_sign": {"agree": 4, "disagree": 0}, "on_each_pair's_order": {"agree": 5, "disagree": 0, "too_close_to_tell": 1}, "mean_difference": 0.0525, "mean_absolute_difference_as_percent_of_the_mean_size": 17.5, "mean_absolute_difference_in_changes_between_members_as_percent_of_their_mean_size": 7.7}, "RPBE against rev-vdW-DF2": {"on_each_member's_sign": {"agree": 3, "disagree": 0, "too_close_to_tell": 1}, "on_each_pair's_order": {"agree": 5, "disagree": 0, "too_close_to_tell": 1}, "mean_difference": 0.25, "mean_absolute_difference_as_percent_of_the_mean_size": 90.0, "mean_absolute_difference_in_changes_between_members_as_percent_of_their_mean_size": 125.0}}}, {"quantity": "the barrier, as the rise from the reactants to the highest of them, the top and the products, in eV", "methods_and_checks": ["Plane-wave PAW DFT. rev-vdW-DF2 made the structures and vibrations, from starts that learned potentials proposed, and r²SCAN+rVV10, optB88-vdW and RPBE are single points on those structures. optB88-vdW is close kin to rev-vdW-DF2, so their agreement shows little, and RPBE has no dispersion, so it binds large fragments too weakly. A star marks what is adsorbed. Each fragment is alone in its cell on a clean face, where a film that grows is crowded and rough. Energies are electronic, with no zero-point energy unless they say so. Against 15 barriers of small molecules on Ru, Rh, Ir and NiAl, derived from measurements (three are those of functionals that match molecular beams, one of them RPBE), the mean absolute error was 0.41 eV (46% of the mean size) in rev-vdW-DF2, 0.50 (55%) in r²SCAN+rVV10, 0.35 (39%) in optB88-vdW and 0.16 (18%) in RPBE. On average rev-vdW-DF2 put the 7 from the gas 0.56 eV (77%) too low, the 5 splittings on the surface 0.29 eV (31%) too low and the 3 recombinations 0.28 eV (22%) too high. In rev-vdW-DF2, 29 differences between them of over 0.2 eV (0.87 on average) were 58% off, and 86% had the right sign. So rev-vdW-DF2 missed our pass mark (0.2 eV and 25%, with differences under 50% off and 85% right in sign). RPBE met it. Trends between faces are barely tested. No measured case had a halogen, a precursor or a large ligand, or was on Mo or a silicide. In all 26 whole reactions that were checked against tabulated enthalpies (of metal halides, carbonyls and RuO₄), all four methods put the way from the gaseous precursor to the film too far uphill, by a mean 1.6 to 1.9 eV a molecule (47% to 57% of the mean size). Their spread doesn't show this error, and how it's shared among the steps is unknown."], "members": [{"member": "MnP-type RhSi(011)", "rev-vdW-DF2": 0.72, "r²SCAN+rVV10": 0.74, "optB88-vdW": 0.85, "RPBE": 0.98}, {"member": "Rh(100)", "rev-vdW-DF2": 0.31, "r²SCAN+rVV10": 0.32, "optB88-vdW": 0.36, "RPBE": 0.24}, {"member": "Rh(111)", "rev-vdW-DF2": 0.42, "r²SCAN+rVV10": 0.39, "optB88-vdW": 0.47, "RPBE": 0.41}, {"member": "Rh(211)", "rev-vdW-DF2": 0.47, "r²SCAN+rVV10": 0.31, "optB88-vdW": 0.49, "RPBE": 0.76}], "agreement": {"margin": 0.05, "all methods but RPBE": {"on_each_member's_sign": {"agree": 4, "disagree": 0}, "on_each_pair's_order": {"agree": 4, "disagree": 0, "too_close_to_tell": 2}}, "all methods": {"on_each_member's_sign": {"agree": 4, "disagree": 0}, "on_each_pair's_order": {"agree": 4, "disagree": 1, "too_close_to_tell": 1}}, "r²SCAN+rVV10 against rev-vdW-DF2": {"on_each_member's_sign": {"agree": 4, "disagree": 0}, "on_each_pair's_order": {"agree": 4, "disagree": 0, "too_close_to_tell": 2}, "mean_difference": -0.04, "mean_absolute_difference_as_percent_of_the_mean_size": 11.5, "mean_absolute_difference_in_changes_between_members_as_percent_of_their_mean_size": 45.3}, "optB88-vdW against rev-vdW-DF2": {"on_each_member's_sign": {"agree": 4, "disagree": 0}, "on_each_pair's_order": {"agree": 5, "disagree": 0, "too_close_to_tell": 1}, "mean_difference": 0.0625, "mean_absolute_difference_as_percent_of_the_mean_size": 13.0, "mean_absolute_difference_in_changes_between_members_as_percent_of_their_mean_size": 25.8}, "RPBE against rev-vdW-DF2": {"on_each_member's_sign": {"agree": 4, "disagree": 0}, "on_each_pair's_order": {"agree": 5, "disagree": 0, "too_close_to_tell": 1}, "mean_difference": 0.118, "mean_absolute_difference_as_percent_of_the_mean_size": 32.8, "mean_absolute_difference_in_changes_between_members_as_percent_of_their_mean_size": 105.5}}}]}